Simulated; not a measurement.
{"formula": "Cs2PoI6", "space_group": "Fm-3m", "property": "surface energy and band edges", "of": {"face": "(1 1 1)", "termination": "CsI3, with Po at 1.72 Å beneath it as cut"}, "method": {"name": "r²SCAN+rVV10 on a slab, with HSE06 for the band edges that are marked so", "program": "dft", "known_error": "In our tests on ten faces, ionisation energies were on average 0.4 eV off in HSE06 and 0.8 in r²SCAN, and up to 1.1 and 1.7 too low (MgO), and seven faces' affinities 0.3 and 0.4 eV off on average, and up to 0.9 and 1.2; the surface energy is untested."}, "notes": ["The cut breaks 10.0 Cs–I (4.17 Å) bonds per nm², for the two new faces together.", "The remaining notes are on the crystal's structure and ground state.", "Nearly all the compounds of Po from which the hull is built are copies of like elements' compounds, so a missing competing phase is likelier than usual.", "Without spin–orbit coupling, the gap in r²SCAN+rVV10 of a compound of Pb, Bi or Po can be far wider than the real one, as it is in PbTe and Bi₂Te₃.", "With spin–orbit coupling a gap in r²SCAN+rVV10 is usually too narrow, so it needn't be nearer the real one than the gap without."], "structure": {"cell": {"a": 11.786}, "sites": [["Cs", "8c", 0.25, 0.25, 0.25], ["Po", "4a", 0, 0, 0], ["I", "24e", 0.2542, 0, 0]], "relaxed_in": "r²SCAN+rVV10", "starting_structure": "a calculated one from the Materials Cloud three-dimensional crystals database, as copied in the data set Massive Atomic Diversity", "slab": {"atoms": 27, "thickness_A": 20.4, "surface_cell": {"a": 8.33, "b": 8.33, "gamma": 120.0}}}, "values": {"surface_energy_J_per_m2": 0.13, "ionisation_energy_eV": 5.96, "electron_affinity_eV": 4.27, "ionisation_energy_hse06_eV": 6.32, "electron_affinity_hse06_eV": 4.14, "gap_at_face_eV": 1.69, "tensile_surface_stress_averaged_over_directions_N_per_m": 0.0, "outer_atoms_move_out_from_slab_middle_A": {"Cs": -0.34, "I": 0.02}}, "ground_state": {"method": "r²SCAN+rVV10", "program": "dft", "energy_above_hull_meV_per_atom": 0, "magnetic_order": "none"}, "notes_on_the_results": {"notes": ["The values leave out spin–orbit coupling, which takes the crystal's gap from 1.69 to 1.10 eV, and can move both band edges.", "The slab is bare and stoichiometric. A learned potential (PET-MAD) chose its cut and starting positions, from which r²SCAN+rVV10 relaxed it, with its middle held. A reconstruction may have been missed."]}, "run_times": {"this_property": ["The learned potential PET-MAD, first guess at the structure, which DFT may not use (9 atoms): 16 s on 4 vCPUs (AMD EPYC).", "The learned potential PET-MAD, screening and relaxations of candidate slabs, 3 runs (at most 128 atoms): from 38 s (1 face) to 1.8 min (7 faces) on 16 vCPUs, summing to 3.3 min.", "r²SCAN+rVV10 relaxation in a fixed cell, 5 runs (cell with vacuum): from 57 s (27 atoms, 4 k-points, 2 steps) to 6.2 min (45 atoms, 4 k-points, 3 steps) on 16 vCPUs, summing to 16 min.", "r²SCAN+rVV10 single point, 6 runs: from 22 s (9 atoms, 36 k-points) to 3.4 min (27 atoms, 9 k-points, cell with vacuum) on 4 vCPUs, summing to 8.2 min.", "r²SCAN+rVV10 single point, 4 runs (cell with vacuum): from 50 s (27 atoms, 4 k-points) to 3.5 min (36 atoms, 6 k-points) on 16 vCPUs (AMD EPYC), summing to 7.2 min.", "r²SCAN+rVV10 single point with band energies, 2 runs (cell with vacuum): 52 s (27 atoms, 9 k-points, bands at 7 k-points) and 4.7 min (45 atoms, 6 k-points, bands at 14 k-points) on 16 vCPUs (AMD EPYC).", "r²SCAN+rVV10 single point with band energies, 2 runs (9 atoms, bands at 1 k-point): 18 s (16 k-points) and 22 s (3×3×3 k-mesh) on 4 vCPUs.", "HSE06 single point with band energies (9 atoms, 3×3×3 k-mesh, bands at 1 k-point): 18 s on 16 vCPUs (AMD EPYC).", "HSE06 single point, 2 runs (4 k-points, cell with vacuum): 4.6 min (18 atoms) and 38 min (27 atoms) on 16 vCPUs (AMD EPYC).", "Together these used 21 vCPU-hours.", "These runs were for 3 cuts of its faces together."]}}